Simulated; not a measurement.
{"formula": "Na2LaHoTe4", "space_group": "P2/m", "property": "effective masses", "method": {"name": "r²SCAN+rVV10 without spin–orbit coupling or phonons, as the bare bands' conductivity masses, averaged over each edge's carriers at 300 K", "program": "Our DFT code and BoltzTraP2 26.3.1", "known_error": "We have no test with 4f electrons in the core, and in our tests against HSE06 with spin–orbit coupling, r²SCAN's mean masses were 8% off for the electrons of 12 semiconductors and 13% off for the holes of nine, which were mostly too light."}, "notes": ["A carrier's mass is the harmonic mean over directions.", "The distance to the next band is the least at one k-point, among the states within 0.1 eV of the edge.", "Spin–orbit coupling on its heavy atoms can change the masses markedly.", "Real 4f levels, which are left out, can lie within the gap, and then take the place of a band edge.", "Coordinates of k are in the reciprocal axes of the conventional cell.", "The remaining notes are on the crystal's structure and ground state.", "Ho is calculated as trivalent, with its 4f electrons held in the core, so their moment and levels are left out. Its PAW file is pslibrary's, regenerated with an added f projector that was set by agreement with VASP.", "The gap in r²SCAN+rVV10 is typically 20 to 30% too narrow, by our tests.", "With spin–orbit coupling a gap in r²SCAN+rVV10 is usually too narrow, so it needn't be nearer the real one than the gap without.", "The ground state's values with spin–orbit coupling are our DFT code's without it, plus the changes that VASP finds in r²SCAN, since our DFT code can't add it with our PAW files that hold 4f electrons in the core."], "caution": "The crystal's structure or ground state is in some doubt; see the notes after the results.", "structure": {"cell": {"a": 7.79, "b": 4.489, "c": 7.856, "beta": 109.24}, "sites": [["Na", "1a", 0, 0, 0], ["Na", "1e", 0.5, 0.5, 0], ["La", "1f", 0, 0.5, 0.5], ["Ho", "1g", 0.5, 0, 0.5], ["Te", "2m", 0.2595, 0, 0.743], ["Te", "2n", 0.2655, 0.5, 0.2634]], "relaxed_in": "r²SCAN+rVV10", "starting_structure": "a calculated one from the Alexandria database"}, "values": {"electron_mass_mₑ": 0.52, "electron_masses_by_direction_mₑ": {"at 5° from a": 0.46, "along b": 0.47, "at 5° from the normal to the ab plane": 0.7}, "electron_density_of_states_mass_mₑ": 0.85, "effective_density_of_conduction_states_at_300_K_per_cm3": 2e+19, "conduction_bottom_at": "zone-boundary point k = (0.5, 0.5, −0.5)", "distance_to_the_next_conduction_band_eV": 0.05, "hole_mass_mₑ": 0.78, "hole_masses_by_direction_mₑ": {"at 2° from a": 0.59, "along b": 0.67, "at 2° from the normal to the ab plane": 1.6}, "hole_density_of_states_mass_mₑ": 1.2, "effective_density_of_valence_states_at_300_K_per_cm3": 3.3e+19, "valence_top_at": "Γ", "distance_to_the_next_valence_band_eV": 0.0}, "ground_state": {"method": "r²SCAN+rVV10", "program": "our DFT code", "energy_above_hull_meV_per_atom": 9, "magnetic_order_without_4f_moments": "none"}, "notes_on_the_results": {"notes": ["The remaining notes are on the crystal's structure and ground state.", "The ground state's band edges weren't searched for again with spin–orbit coupling, so its gap with that may be too wide."]}, "run_times": {"this_property": ["Our DFT code, r²SCAN+rVV10 single point with band energies, 5 runs (8 atoms, 32 k-points): from 7 s (bands at 72 k-points) to 24 s (bands at 320 k-points) on 16 vCPUs (Intel Xeon), summing to 82 s.", "Our DFT code, r²SCAN+rVV10 single point with band energies (8 atoms, 32 k-points, bands at 51 k-points): 20 s on 4 vCPUs (Intel Xeon).", "BoltzTraP2, band interpolation and Boltzmann transport (8 atoms, 5 bands, 626 irreducible k-points): 25 s on 4 vCPUs (AMD EPYC).", "Together these used 25 vCPU-minutes."]}}